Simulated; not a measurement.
{"formula": "Ti8ZnBi2", "space_group": "C2/m", "property": "magnetic moments under pressure", "method": {"name": "r²SCAN, from cells of slightly less and more volume with the shape and atoms relaxed, at 0 K", "program": "dft", "known_error": "In our tests of r²SCAN on three strongly magnetic metals, the net moment's fall with pressure was within 12% of the measured one in two of them, but three times too small in YFe₂, and in 29 crystals whose d ln m/d ln V was 1 or more, another meta-GGA found no magnetic order in half, and typically differed by a factor of two in the rest."}, "notes": ["The values leave out spin–orbit coupling.", "The remaining notes are on the crystal's structure and ground state.", "r²SCAN can give a metal moments that are too large, or that the real one lacks, and can choose the wrong order."], "caution": "The crystal's structure or ground state is in some doubt; see the notes after the results.", "structure": {"cell": {"a": 15.955, "b": 3.84, "c": 7.102, "beta": 110.06}, "sites": [["Ti", "4i", 0.0759, 0, 0.4429], ["Ti", "4i", 0.1717, 0, 0.926], ["Ti", "4i", 0.366, 0, 0.8026], ["Ti", "4i", 0.4592, 0, 0.2424], ["Zn", "2a", 0, 0, 0], ["Bi", "4i", 0.2907, 0, 0.3386]], "relaxed_in": "r²SCAN", "starting_structure": "a calculated one from the Alexandria database"}, "values": {"log_moment_slope_with_log_volume": 2.24, "hydrostatic_bulk_modulus_GPa": 97.1}, "ground_state": {"method": "r²SCAN", "program": "dft", "energy_above_hull_meV_per_atom": 62, "magnetic_order": "antiferromagnetic"}, "notes_on_the_results": {"notes": ["With 2% less and more volume (steps of 0.02 in ln V), and the shape and atoms relaxed, in the same magnetic order, the pressure changes by +2.03 and −1.86 GPa, which is a bulk modulus of 97.1 GPa. Each 1% of volume changes a by 0.40%, b by 0.28% and c by 0.34%, and the angles too.", "The integral of the spin density's size, which is 0.56 μB per atom, changes by −4.46% when squeezed and by +4.50% when stretched, so d ln m/d ln V is 2.24.", "The remaining notes are on the crystal's structure and ground state.", "In its magnetic order, a distortion strains the crystal by up to 0.3% and shifts atoms by up to 0.01 Å, which is averaged out in the structure that is given."]}, "run_times": {"this_property": ["r²SCAN relaxation in a fixed cell, 9 runs (22 atoms, 240 k-points, spin-polarised): from 95 s (4 steps) to 6.2 min (5 steps) on 16 vCPUs, summing to 38 min."]}}